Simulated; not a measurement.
{"formula": "ScPdP", "space_group": "Pnma", "property": "optical response and colour of a metal", "method": {"name": "r²SCAN", "program": "dft", "known_error": "In our tests on 21 metals, its reflectance near 633 nm missed the measured one by 4 percentage points in the median, but by 19 to 28 in copper, TiN and AuAl₂, and in an earlier test by 38 in VN."}, "notes": ["The spectrum is that of independent particles, without local fields or spin–orbit coupling. The free electrons' damping isn't calculated, but taken as 0.1 eV. The transitions between bands are smeared by 0.1 eV, and their lifetimes, which would smooth peaks and dips, are left out.", "A reflectance is a flat surface's at normal incidence, and the colour is that of its mirror reflection in daylight. They and ε are means over polarisations. The film is free-standing and has that mean ε, and the sunlight is AM1.5G. The sphere is far smaller than the wavelength, and a value for a range is a mean over photon energy."], "caution": "Some of these results are doubtful; see the notes after them.", "structure": {"cell": {"a": 6.588, "b": 3.824, "c": 7.513}, "sites": [["Sc", "4c", 0.0347, 0.25, 0.1831], ["Pd", "4c", 0.1451, 0.25, 0.5613], ["P", "4c", 0.243, 0.25, 0.8743]], "relaxed_in": "r²SCAN", "starting_structure": "a calculated one, made by putting other elements into a structure from the Materials Project or the Crystallography Open Database and relaxing it with the learned potential PET-OMat"}, "values": {"unscreened_plasma_energy_of_free_electrons_eV": null, "polarisation_of_plasmon_and_onset": "none, as they are those of the mean ε", "lowest_plasmon_eV": null, "interband_onset_eV": null, "reflectance_percent": {"450 nm": 48, "550 nm": 51, "633 nm": 51, "650 nm": 51}, "permittivity_at_633_nm": {"ε1": 15, "ε2": 22}, "interband_ε2": {"0.5 eV": 10, "0.75 eV": 16, "1 eV": 14, "1.25 eV": 14, "1.5 eV": 17, "2 eV": 22, "3 eV": 15, "5 eV": 6.8}, "colour_CIELAB": {"L*": 77, "a*": -2, "b*": 4, "C*": 4}, "sunlight_absorbed_by_an_opaque_piece_percent": 52, "daylight_through_a_10_nm_film_percent": 20, "width_of_hyperbolic_range_eV": 0.0, "absorption_of_a_small_sphere_in_water_um2_per_um3": {"400 to 700 nm": 11, "700 to 1350 nm": 2.8}, "mean_interband_ε2_from_800_to_2500_nm": 14}, "ground_state": {"method": "r²SCAN", "program": "dft", "energy_above_hull_meV_per_atom": 0, "magnetic_order": "none"}, "notes_on_the_results": {"notes": ["In this method it is a semimetal, whose few free carriers depend on how the Fermi level is smeared. Their plasma energy comes out about 0.7 eV (0.5 along a, 1.0 along b and 0.6 along c), which is too rough to count as a value, and the plasmon gets none either.", "Up to 8 eV, the mean ε₂ of the transitions between bands has local peaks of 16 at 0.8 eV and 23 at 2.3 eV. It is already over 1 at 0.3 eV, the lowest energy that is looked at, so no onset is given.", "At 633 nm, depending on the polarisation, it reflects 51% along a, 48% along b and 53% along c, a contrast of 6 points by the unrounded values.", "The absorption of a small sphere of it in water has no strong, clear peak between 0.5 and 5 eV, but rises to 60 μm² per μm³ by 5 eV. The sphere's plasmon needs ε₁ near −3.5 and a small ε₂.", "From 3.22 eV to 4.30 eV, ε₁ is negative for one polarisation and positive for another, and that is the widest of several such stretches. But to count as hyperbolic it has to be larger in size than ε₂ in both, and no such range is 0.05 eV wide. Within that stretch it comes nearest at 3.92 eV, where ε is 2.3 + 12i along a, 1.4 + 9.8i along b and −2.6 + 10i along c.", "The remaining notes are on the crystal's structure and ground state.", "The ground state's bands, in r²SCAN, touch or overlap only slightly, and that functional can close a real gap."]}, "run_times": {"this_property": ["r²SCAN single point with independent-particle optics (12 atoms, 320 k-points, 160-point k-mesh for the optics, 166 bands, k·p interpolation between the k-points): 2.3 min on 4 vCPUs (AMD EPYC)."]}}